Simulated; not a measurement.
{"material": "amorphous SiO₂/largely crystalline HfO₂ with an oxide layer of 75% Sc and 25% Zr", "family": "dipole layers between amorphous silica and largely crystalline hafnia", "design": {"dopant": "Sc", "codopant": "Zr", "share": 25}, "added_cations_1e14_per_cm2": {"Sc": 5.44, "Zr": 1.81}, "method": "Learned potentials made this structure. NEP89 quenched the two films, and PET-MAD relaxed them, and then, with every mass set to 25 u, melted the middle of the stack at 5000 K, held it at 3200 K for 4.5 ps, cooled it to 1400 K in 9 ps and then to 100 K, and relaxed it. r²SCAN at 500 eV (PAW, Γ point, dipole correction) then relaxed it for up to 12 steps, towards 0.12 eV/Å. Atoms tagged 0 stayed where the potentials put them, and those tagged 2 moved as one body. The undoped stacks' and crystalline oxides' values were calculated beforehand in the DFT code, with the same PAW files. A threshold shift is the vacuum step of a blank, which is the same stack with a layer of HfO₂, less this stack's.", "check_against_measurements": "This method missed its check: for six elements, differences between mean shifts were 0.32 V off, where 0.25 was allowed and predicting no change gives 0.44. That supports a large change's direction, and not its size. The other quantities are unchecked. Measured with Sc alone, in other stacks: −0.05 V for a whole film of its oxide, with fixed charge taken out (Adachi et al., ECS Transactions 11(4), 157, 2007). No measured shift was compared for Zr.", "limits": "There is no silicon channel, gate metal or fixed charge, and the layer was put at the interface by hand. The potentials have no explicit long-range electrostatics. PET-MAD's energies favour large dipoles more than r²SCAN's do, so it probably exaggerates differences between layers. The slab's free faces can set its gap. The melt's height is fixed by an assumed volume for each oxide, which the added thickness mostly repeats.", "note": "This is one small glass. Its step scatters from glass to glass by 0.6 to 1.2 V, depending on the layer, so only the mean of many is a prediction. A state's shares are as the DFT code divides it among the atoms, and another division would give other shares.", "zero_of_the_shifts": "The blank only adds HfO₂ to HfO₂, which should shift nothing, yet its vacuum step lies 0.26 ± 0.05 V from that of the stack with no layer, for an unknown cause. So the zero of these shifts is unsure by about that much, and those from the blank were mostly more negative than the measured ones. This layer's mean shift is negative from the blank and positive from the stack with no layer, so the calculation doesn't show which way it moves a threshold.", "threshold_shift_of_all_cells_V": {"mean": -0.124, "standard_error": 0.065, "cells": 127, "mean_from_the_stack_with_no_layer": 0.14}, "r2SCAN": {"vacuum_step_hafnia_less_silica_eV": -1.823, "slab_gap_eV": 4.158, "highest_filled_state_shares": {"O": 0.95, "Si": 0.02, "Hf": 0.0, "Zr": 0.01, "Sc": 0.02}, "lowest_empty_state_shares": {"O": 0.39, "Si": 0.0, "Hf": 0.61, "Zr": 0.0, "Sc": 0.0}, "threshold_shift_V": -0.017, "largest_force_left_eV_per_angstrom": 0.116, "dopants": {"Sc": {"effective_coordination_number": 4.68, "oxygen_bond_angstrom": 2.073, "share_of_its_oxygens_on_Si": 0.48, "share_of_its_oxygens_on_Hf": 0.52}, "Zr": {"effective_coordination_number": 5.5, "oxygen_bond_angstrom": 2.087, "share_of_its_oxygens_on_Si": 0.25, "share_of_its_oxygens_on_Hf": 0.67}}, "Si_O_Si_bridges": 41, "oxygens_on_one_Si": 14, "O_O_bonds": 0}, "structure_from_the_learned_potentials": {"cell_angstrom": [10.5, 10.5, 29.0], "elements": "O Si O Si O O Si Si O Si O Si O O O O Si O O O O Si Si O O O Si O O O O O Si O O O O Si O O O O Si O O Si Si Si O O O Si O O Si O O O O O O Si Si O O O O O Si Si Si Si O Hf O O Hf O O O Hf Hf O O O Hf O Hf O Hf O O Hf O O O O Hf O O O O O Hf Hf O O Hf Hf O O Hf Hf O Hf O O Hf O O O O O O O O Hf O Hf O Hf O O O O O O Hf O O O Hf Hf Hf O O O O O Zr O Zr Sc O O Sc Sc O Sc O O O O Sc Sc", "tags": "001110000111110001010111100110010101011101101011111100110110000000000011112222222112121111212222121111112121222222222121111222211122121211112111111111111111111111111", "positions_angstrom": [[10.264, 2.8, 5.555], [2.263, 7.018, 7.1], [6.967, 4.664, 12.318], [8.797, 2.169, 13.679], [4.873, 5.881, 12.164], [3.798, 2.827, 8.344], [10.419, 5.594, 7.595], [8.931, 3.667, 6.064], [3.517, 6.931, 6.096], [5.766, 5.695, 16.184], [4.984, 1.396, 10.168], [4.068, 2.68, 9.95], [8.611, 6.874, 13.769], [5.594, 9.663, 11.132], [2.628, 7.058, 8.68], [5.298, 7.05, 7.92], [6.586, 6.3, 8.512], [9.915, 1.151, 14.313], [7.691, 7.498, 8.578], [9.097, 7.075, 11.006], [1.378, 5.684, 6.916], [0.274, 4.509, 13.622], [3.365, 6.488, 12.27], [6.472, 5.875, 10.038], [9.162, 2.554, 10.064], [4.754, 1.205, 6.403], [3.985, 2.627, 6.74], [7.668, 2.122, 14.876], [7.563, 0.549, 10.041], [5.816, 10.239, 8.374], [1.142, 0.468, 6.185], [10.394, 8.566, 12.974], [9.658, 3.0, 8.625], [3.457, 7.987, 11.441], [2.437, 2.69, 6.192], [4.975, 3.91, 10.425], [10.167, 6.987, 8.372], [9.716, 7.135, 12.551], [4.074, 2.7, 13.255], [9.473, 10.184, 18.116], [7.506, 3.908, 5.278], [1.133, 8.43, 10.541], [5.989, 0.148, 9.947], [3.308, 9.922, 7.495], [0.195, 5.847, 12.692], [5.055, 7.336, 6.333], [0.233, 9.65, 9.924], [9.047, 7.564, 9.434], [2.373, 5.959, 11.049], [8.254, 1.493, 12.318], [9.298, 9.13, 9.468], [5.87, 4.957, 11.214], [1.452, 8.335, 6.591], [1.031, 9.946, 8.592], [2.368, 7.404, 10.26], [2.771, 2.616, 10.94], [5.306, 8.948, 6.11], [1.582, 3.635, 13.191], [6.661, 6.952, 15.683], [5.923, 6.235, 5.468], [10.247, 4.506, 8.777], [1.723, 9.815, 7.17], [6.281, 4.722, 6.039], [6.855, 5.044, 7.528], [4.933, 3.802, 6.111], [8.547, 2.899, 7.447], [9.44, 5.187, 6.374], [0.447, 2.175, 8.04], [0.943, 2.064, 6.47], [4.836, 10.209, 7.068], [2.592, 2.492, 12.589], [8.795, 1.182, 10.835], [2.015, 1.003, 12.925], [0.685, 8.782, 17.613], [0.611, 6.296, 23.659], [0.606, 8.738, 23.721], [9.36, 2.35, 23.298], [2.357, 6.345, 21.7], [4.106, 6.295, 23.657], [2.358, 1.097, 21.716], [2.357, 7.591, 23.289], [3.984, 3.97, 17.812], [6.112, 4.637, 14.973], [9.357, 9.07, 21.907], [5.639, 8.16, 13.617], [5.86, 2.35, 23.298], [4.092, 0.231, 19.982], [5.988, 1.204, 19.616], [5.912, 10.413, 18.097], [2.376, 6.505, 19.465], [5.854, 6.349, 21.7], [2.501, 2.629, 18.321], [0.61, 4.932, 22.182], [2.358, 3.815, 21.901], [7.608, 8.738, 23.722], [0.608, 3.494, 23.717], [7.661, 10.328, 20.019], [9.358, 7.593, 23.291], [5.445, 2.902, 18.806], [4.082, 7.74, 19.802], [7.713, 7.627, 19.783], [5.926, 7.907, 18.084], [4.143, 5.184, 19.784], [9.376, 6.488, 19.484], [4.108, 10.184, 22.198], [0.586, 10.422, 20.14], [9.36, 6.345, 21.703], [0.6, 3.8, 18.42], [7.609, 10.186, 22.201], [5.859, 3.82, 21.903], [7.609, 1.052, 23.675], [2.358, 2.347, 23.299], [0.608, 10.184, 22.199], [9.362, 3.816, 21.899], [7.611, 4.932, 22.18], [0.611, 1.05, 23.675], [4.106, 8.736, 23.719], [9.443, 1.12, 19.586], [4.109, 1.05, 23.674], [0.097, 4.974, 15.179], [2.128, 5.072, 17.994], [0.785, 7.599, 15.927], [0.504, 2.426, 19.852], [5.859, 9.074, 21.911], [7.612, 3.494, 23.713], [5.858, 1.101, 21.716], [5.857, 7.592, 23.289], [2.936, 6.44, 13.782], [7.618, 9.067, 18.295], [7.523, 5.131, 20.026], [4.108, 4.931, 22.182], [2.357, 9.07, 21.908], [4.265, 8.822, 16.243], [9.359, 1.096, 21.717], [2.521, 7.722, 17.779], [7.606, 6.297, 23.653], [2.237, 10.187, 18.128], [2.188, 1.064, 19.59], [0.59, 5.129, 20.032], [7.783, 2.307, 19.667], [4.107, 3.493, 23.715], [9.216, 0.729, 16.22], [5.46, 2.401, 14.63], [5.846, 6.535, 19.557], [6.169, 5.19, 17.728], [9.192, 7.633, 17.608], [5.37, 0.36, 14.313], [0.392, 10.136, 15.956], [4.159, 5.782, 16.434], [4.115, 9.124, 18.234], [10.249, 0.365, 10.903], [0.998, 10.014, 13.891], [2.874, 7.432, 15.513], [9.607, 2.24, 17.607], [0.574, 7.628, 19.414], [6.633, 6.234, 13.619], [6.0, 9.138, 15.338], [9.36, 4.941, 18.07], [7.569, 3.868, 18.511], [9.462, 3.579, 13.337], [7.763, 9.829, 16.232], [4.517, 2.836, 16.251], [2.684, 9.107, 14.113], [9.604, 6.584, 15.73], [4.525, 9.527, 12.775]]}, "structure_after_r2SCAN": {"cell_angstrom": [10.5, 10.5, 29.0], "elements": "O Si O Si O O Si Si O Si O Si O O O O Si O O O O Si Si O O O Si O O O O O Si O O O O Si O O O O Si O O Si Si Si O O O Si O O Si O O O O O O Si Si O O O O O Si Si Si Si O Hf O O Hf O O O Hf Hf O O O Hf O Hf O Hf O O Hf O O O O Hf O O O O O Hf Hf O O Hf Hf O O Hf Hf O Hf O O Hf O O O O O O O O Hf O Hf O Hf O O O O O O Hf O O O Hf Hf Hf O O O O O Zr O Zr Sc O O Sc Sc O Sc O O O O Sc Sc", "tags": "001110000111110001010111100110010101011101101011111100110110000000000011112222222112121111212222121111112121222222222121111222211122121211112111111111111111111111111", "positions_angstrom": [[10.264, 2.8, 5.555], [2.263, 7.018, 7.1], [7.074, 4.474, 12.158], [8.896, 1.916, 13.571], [4.918, 5.641, 12.11], [3.798, 2.827, 8.344], [10.419, 5.594, 7.595], [8.931, 3.667, 6.064], [3.517, 6.931, 6.096], [5.864, 5.335, 15.965], [5.028, 1.306, 10.203], [4.116, 2.577, 9.906], [8.723, 6.565, 13.696], [5.696, 9.534, 11.053], [2.628, 7.058, 8.68], [5.298, 7.05, 7.92], [6.586, 6.3, 8.512], [10.023, 0.849, 14.088], [7.691, 7.498, 8.578], [9.148, 6.839, 10.956], [1.378, 5.684, 6.916], [0.389, 4.203, 13.52], [3.423, 6.264, 12.167], [6.475, 5.869, 10.03], [9.17, 2.537, 10.062], [4.754, 1.205, 6.403], [3.985, 2.627, 6.74], [7.82, 1.82, 14.811], [7.623, 0.498, 9.93], [5.816, 10.239, 8.374], [1.142, 0.468, 6.185], [10.474, 8.278, 12.867], [9.658, 3.0, 8.625], [3.577, 7.793, 11.394], [2.437, 2.69, 6.192], [5.046, 3.811, 10.298], [10.167, 6.987, 8.372], [9.806, 6.847, 12.475], [4.202, 2.468, 13.074], [9.568, 9.784, 17.833], [7.506, 3.908, 5.278], [1.268, 8.455, 10.567], [6.053, 0.087, 9.925], [3.308, 9.922, 7.495], [0.287, 5.557, 12.617], [5.055, 7.336, 6.333], [0.29, 9.614, 9.946], [9.049, 7.489, 9.449], [2.373, 5.853, 10.955], [8.203, 1.332, 12.243], [9.344, 9.034, 9.628], [5.94, 4.811, 11.114], [1.452, 8.335, 6.591], [1.031, 9.946, 8.592], [2.413, 7.342, 10.252], [2.805, 2.486, 10.853], [5.306, 8.948, 6.11], [1.679, 3.311, 13.125], [6.713, 6.626, 15.491], [5.923, 6.235, 5.468], [10.247, 4.506, 8.777], [1.723, 9.815, 7.17], [6.281, 4.722, 6.039], [6.855, 5.044, 7.528], [4.933, 3.802, 6.111], [8.547, 2.899, 7.447], [9.44, 5.187, 6.374], [0.447, 2.175, 8.04], [0.943, 2.064, 6.47], [4.836, 10.209, 7.068], [2.704, 2.225, 12.472], [8.823, 1.127, 10.767], [2.23, 0.693, 12.763], [0.785, 8.425, 17.397], [0.718, 5.806, 23.323], [0.713, 8.248, 23.384], [9.468, 1.86, 22.962], [2.464, 5.855, 21.364], [4.214, 5.805, 23.321], [2.465, 0.608, 21.38], [2.464, 7.101, 22.953], [4.072, 3.575, 17.541], [6.223, 4.302, 14.749], [9.464, 8.58, 21.571], [5.748, 7.916, 13.435], [5.967, 1.86, 22.962], [4.205, -0.226, 19.65], [6.092, 0.775, 19.279], [6.04, 10.017, 17.74], [2.472, 6.071, 19.161], [5.962, 5.859, 21.363], [2.601, 2.231, 18.024], [0.717, 4.443, 21.846], [2.465, 3.326, 21.565], [7.716, 8.248, 23.386], [0.716, 3.005, 23.38], [7.752, 9.879, 19.706], [9.465, 7.104, 22.954], [5.566, 2.481, 18.492], [4.189, 7.269, 19.532], [7.805, 7.176, 19.514], [6.019, 7.51, 17.841], [4.237, 4.714, 19.481], [9.464, 6.036, 19.187], [4.215, 9.694, 21.862], [0.704, 9.965, 19.796], [9.468, 5.856, 21.367], [0.701, 3.384, 18.082], [7.716, 9.696, 21.864], [5.967, 3.33, 21.567], [7.716, 0.563, 23.339], [2.466, 1.858, 22.962], [0.715, 9.695, 21.863], [9.469, 3.326, 21.563], [7.719, 4.442, 21.844], [0.719, 0.561, 23.339], [4.213, 8.246, 23.382], [9.55, 0.707, 19.285], [4.216, 0.56, 23.338], [0.245, 4.575, 15.096], [2.213, 4.674, 17.677], [0.861, 7.236, 15.747], [0.615, 1.987, 19.52], [5.966, 8.584, 21.575], [7.719, 3.005, 23.377], [5.966, 0.612, 21.38], [5.964, 7.102, 22.953], [2.945, 6.098, 13.65], [7.727, 8.626, 18.017], [7.662, 4.662, 19.709], [4.215, 4.442, 21.845], [2.464, 8.581, 21.571], [4.368, 8.454, 16.012], [9.466, 0.607, 21.381], [2.628, 7.346, 17.54], [7.714, 5.808, 23.317], [2.351, 9.806, 17.804], [2.294, 0.648, 19.263], [0.68, 4.665, 19.707], [7.876, 1.863, 19.366], [4.215, 3.003, 23.378], [9.298, 0.35, 15.961], [5.604, 2.135, 14.404], [5.961, 6.088, 19.259], [6.308, 4.798, 17.475], [9.267, 7.238, 17.38], [5.487, 0.092, 14.132], [0.509, 9.796, 15.719], [4.266, 5.407, 16.235], [4.227, 8.699, 17.989], [10.302, 0.363, 10.883], [1.124, 9.726, 13.706], [2.954, 7.099, 15.337], [9.666, 1.86, 17.344], [0.672, 7.177, 19.136], [6.731, 6.028, 13.462], [6.1, 8.873, 15.148], [9.456, 4.551, 17.726], [7.698, 3.405, 18.172], [9.556, 3.315, 13.206], [7.915, 9.399, 15.955], [4.62, 2.449, 15.994], [2.77, 8.778, 13.956], [9.702, 6.182, 15.595], [4.598, 9.326, 12.656]]}, "run_times": ["melt and quench of 2 cells with the learned potential PET-MAD, 64 runs (165 atoms): 1,986 to 4,777 s each on 4 vCPUs (AMD EPYC, Intel Xeon).", "r²SCAN relaxation, 128 runs (165 atoms): 116 to 967 s each on 16 vCPUs (AMD EPYC, Intel Xeon).", "HSE06 single point, 4 runs (165 atoms): 430 to 681 s each on 16 vCPUs (AMD EPYC)."]}